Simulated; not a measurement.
{"property": "core-level binding energies and their shifts (XPS)", "surface": "amorphous SiO₂ with 4.1 OH per nm²", "species": "SiMe2Cl2 (dichlorodimethylsilane), adsorbed whole. No atom of it is within bonding distance of the surface. It accepts 1 hydrogen bond.", "structure_from": "r²SCAN+rVV10 in our DFT code relaxed it, after a search with a learned potential. It's the lowest structure found in which the adsorbate stays whole, and its reactions, which may lead lower, weren't searched for. In that functional it lies at -0.78 eV from the clean slab and the free adsorbate.", "series": ["Core levels after adsorption of the methylchlorosilanes on amorphous SiO₂ with 4.1 OH per nm², changing the number of Cl", "Core levels after adsorption of SiMe2Cl2 on hydroxylated amorphous oxides, changing the oxide", "Core levels after adsorption of SiMe2Cl2 on hydroxylated SiO₂, changing its form and face", "Core levels after adsorption of SiMe2Cl2 on the metals, nitrides and oxides that meet in selective deposition, changing the surface"], "slab": "The slab was cut from a glass that the learned potential PET-MAD-S 1.6 quenched from the melt, and that r²SCAN+rVV10 relaxed to zero stress. Its lower part is held, and the cut bonds there are capped with H or OH. That potential chose which silanols to condense, and annealed the top, and r²SCAN+rVV10 then chose among several forms. Here its cell has 60 O, 30 Si, 18 H, 2 C and 2 Cl in all, on 1.45 nm², which makes 0.69 of the added species per nm². This is one patch of 1.5 nm² of one glass, whose sites differ from each other and from other patches'. It has strained small rings, and hollows about 5 Å deep. The clean face is metastable, as a rearranged form of a slab of 101 atoms lies about 1.6 eV lower in r²SCAN+rVV10.", "definition": "A binding energy is the energy that takes one electron out of that atom's core shell, with the other electrons relaxed and the nuclei held, as in the main line of an X-ray photoelectron spectrum (XPS). It counts from the clean face's vacuum level, with the substrate's own lines held where they are on the clean face, as spectra are aligned in practice. A measured spectrum counts from the sample's Fermi level, and so lies several eV lower, so it's the distances between the lines here, the substrate's included, that compare with one. A shift is this line less the other, so that a positive one is a higher binding energy. Its initial-state part is the change in the depth of the shell's Kohn–Sham level without a hole, and its final-state part is the rest, which is negative where the hole is better screened. Satellites, multiplets and vibrations are left out.", "method": "Plane-wave PAW DFT in VASP 6.6.1, in r²SCAN, HSE06 and PBEsol, all on that one structure, with a cutoff of 450 eV, real-space projectors, Gaussian smearing of 0.05 eV, the Γ point, and the Coulomb kernel cut off across the vacuum. The PAW files are O, Si_GW, H, C and Cl_GW. Each energy is the difference of two self-consistent total energies, with and without the hole (ΔSCF). The hole is spherical and has no spin, and the rest of the core is frozen. The runs have no spin. The electron leaves the slab. Our own classical correction turns the thin slab, with a hole in every cell, into a thick solid with one hole. It treats the hole as a charge in a layered dielectric (after Komsa and Pasquarello, Phys. Rev. Lett. 110, 095505, 2013), whose permittivity is the slab's own answer to a field in r²SCAN. With a hole the bands' fillings are held, with few or no empty bands, so VASP's warnings of too few bands and of their order are expected. The energy is minimised until a step gains under 3 meV, or for at most 16 steps (twice, if those still gain over 30), in PBEsol from the ground state's orbitals, and then in each other functional from the last one's. That aims at the state which grows out of the ground state, though where the hole pulls an empty level down, electrons can drift into it. Charges are Bader's, from critic2, and count the hole's own. They're only a rough guide to a shift, since a hole makes its atom's basin swell, and the border between two atoms of one element moves easily. So a species' gain of Bader electrons overstates what the hole draws from the slab, most of all where its atom is bonded to the surface. A bond here is a distance within about 0.4 Å of the sum of two covalent radii.", "scale": "The calculation gives only differences, so each functional is made to match one measured line of each element, which no shift depends on: Si 2p3/2 at 107.1 eV in SiH4 gas (our estimate from the 107.3 eV that Ozaki et al., 2016 give for Si 2p, which we take for the doublet's centre); Cl 2p3/2 at 207.39 eV in HCl gas (as given by Beach, 1985); C 1s at 290.84 eV in CH4 gas (as given by Wang and Chong, 2025); O 1s at 539.9 eV in H2O gas (as given by Ozaki et al., 2016).", "known_errors": "Our lab check was on OH, water and small molecules on oxides, half of them on TiO₂. r²SCAN missed 14 measured shifts between two lines of one element in one sample by 0.30 eV on average, or 11% of their mean size (HSE06 by 0.31 eV and PBEsol by 0.29 eV), and by 1.1 at most, and had the right sign in 14 of the 14 of 0.2 eV or more. It missed 4 distances between lines of unlike elements by 0.34 eV on average, or 0.16% (HSE06 by 0.26 eV and PBEsol by 0.53 eV), and by 0.5 at most. That met our own marks. It had no case like this one, with such a species on this sort of substrate, so these values' errors may be larger. On the molecules by which we chose the PAW files, r²SCAN's shifts differed on average from those of all-electron PySCF, whose whole core relaxes, by 0.18 eV for Si (7%; 6 molecules; 0.11 eV in the final-state part alone), 0.09 eV for Cl (3%; 7 molecules; 0.03 eV in the final-state part alone), 0.05 eV for C (1%; 10 molecules; 0.03 eV in the final-state part alone) and 0.03 eV for O (2%; 8 molecules; 0.05 eV in the final-state part alone). In tests on a few insulators and semiconductors, a line moved by 0.03 eV on average and 0.16 at most with the holes twice as far apart, at the same coverage (21 holes, in PBEsol); by 0.03 eV on average and 0.10 at most with a thicker slab (9 holes, in PBEsol); by 0.01 eV on average and 0.08 at most with a finer k-mesh (15 holes, in PBEsol); by 0.03 eV on average and 0.13 at most with a cutoff of 600 eV and exact projectors (9 holes, in r²SCAN). Between our thin slabs of one compound, the distance of the substrate's own lines from each other varies by up to about 0.4 eV (0.7 in SrTiO₃). No shift of a surface species from a free molecule was checked against measurements, and such a one also has the error of the face's vacuum level. The lines are for this coverage, and include the field of the species in the other cells. In three PBEsol tests outside metals, a quarter of the coverage moved a line by 0.14 to 0.37 eV, or 14 to 27% of the species' change to the vacuum level. A line also depends on its structure: bonds 0.02 Å shorter moved one molecule's Hf 4f by 0.22 eV.", "substrate": {"about": "Its own lines are of a hole on one atom near the clean slab's middle, which is only 5 Å under its outermost atoms, moved by their initial-state shifts to the mean of that element's atoms there.", "binding_energy_eV": {"Si 2p3/2": {"r²SCAN": 108.86, "HSE06": 108.91, "PBEsol": 108.59}, "O 1s": {"r²SCAN": 538.2, "HSE06": 538.17, "PBEsol": 538.16}}, "standard_deviation_of_those_atoms'_levels_in_r²SCAN_eV": {"Si": 0.18, "O": 0.16}, "electronic_permittivity_in_the_slab's_middle_in_r²SCAN": 2.3, "change_of_the_vacuum_level_from_the_clean_face's_in_r²SCAN_eV": -0.05}, "lines": [{"line": "Si 2p3/2", "atom": "Si1", "which_is": "Si in SiMe2Cl2 (which has no bond to the surface), bonded to 2 C and 2 Cl", "atoms_like_it_with_itself": 1, "bond_lengths_ang": {"C": [1.84, 1.84], "Cl": [2.07, 2.09]}, "height_over_the_clean_face's_outermost_heavy_atom_ang": 0.1, "binding_energy_eV": {"r²SCAN": 107.72, "HSE06": 107.77, "PBEsol": 107.58}, "shifts": [{"from": "the substrate's own line", "eV": {"r²SCAN": -1.14, "HSE06": -1.14, "PBEsol": -1.0}, "initial-state_part_in_r²SCAN_eV": -0.75, "final-state_part_in_r²SCAN_eV": -0.39}, {"from": "free SiMe2Cl2's Si bonded to 2 C and 2 Cl", "eV": {"r²SCAN": -0.34, "HSE06": -0.34, "PBEsol": -0.4}, "initial-state_part_in_r²SCAN_eV": 0.36, "final-state_part_in_r²SCAN_eV": -0.7}], "in_r²SCAN": {"bader_charge_without_and_with_the_hole_e": [2.8, 1.96], "species'_gain_of_bader_electrons_with_the_hole": 0.06, "correction_for_the_hole's_images_already_included_eV": 2.36}}, {"line": "Cl 2p3/2", "atom": "Cl2", "which_is": "Cl in SiMe2Cl2 (which has no bond to the surface), bonded to Si", "atoms_like_it_with_itself": 2, "bond_lengths_ang": {"Si": [2.07]}, "height_over_the_clean_face's_outermost_heavy_atom_ang": -0.7, "binding_energy_eV": {"r²SCAN": 205.48, "HSE06": 205.45, "PBEsol": 205.4}, "shifts": [{"from": "free SiMe2Cl2's Cl bonded to Si", "eV": {"r²SCAN": -0.34, "HSE06": -0.36, "PBEsol": -0.41}, "initial-state_part_in_r²SCAN_eV": 0.48, "final-state_part_in_r²SCAN_eV": -0.82}], "in_r²SCAN": {"bader_charge_without_and_with_the_hole_e": [-0.76, 0.01], "species'_gain_of_bader_electrons_with_the_hole": 0.05, "range_of_the_like_atoms'_initial-state_shifts_from_this_one_eV": [0.0, 0.1], "correction_for_the_hole's_images_already_included_eV": 2.31}}, {"line": "C 1s", "atom": "C3", "which_is": "C in SiMe2Cl2 (which has no bond to the surface), bonded to 3 H and Si", "atoms_like_it_with_itself": 2, "bond_lengths_ang": {"H": [1.09, 1.09, 1.09], "Si": [1.84]}, "height_over_the_clean_face's_outermost_heavy_atom_ang": 1.5, "binding_energy_eV": {"r²SCAN": 289.93, "HSE06": 289.96, "PBEsol": 289.94}, "shifts": [{"from": "free SiMe2Cl2's C bonded to 3 H and Si", "eV": {"r²SCAN": -0.59, "HSE06": -0.6, "PBEsol": -0.63}, "initial-state_part_in_r²SCAN_eV": 0.05, "final-state_part_in_r²SCAN_eV": -0.64}], "in_r²SCAN": {"bader_charge_without_and_with_the_hole_e": [-0.84, -1.4], "species'_gain_of_bader_electrons_with_the_hole": 0.05, "correction_for_the_hole's_images_already_included_eV": 2.48}}], "agreement_of_the_functionals": {"shifts_whose_sign_they_agree_on": 4, "shifts_whose_sign_they_disagree_on": 0, "their_mean_span": "0.07 eV, or 12% of the shifts' mean size"}, "clean_face's_top_atoms'_binding_energies_in_r²SCAN_eV": ["Si bonded to 4 O, 1.7 Å deep: 108.88"], "structure": {"about": "In Å, with z along the outward normal. The atoms with lines are numbered, and the rest of the species and the slab's nearest atoms follow.", "cell_ang": [[12.048, 0.0, 0.0], [-0.184, 12.041, 0.0], [0.0, 0.0, 23.0]], "atoms": ["Si1 0.00 0.00 0.00", "Cl2 -1.31 -1.40 -0.79", "C3 0.89 -0.77 1.41", "C 1.05 0.72 -1.33", "H 1.71 1.48 -0.89", "H 1.67 -0.05 -1.79", "H 0.45 1.20 -2.10", "H 1.51 -1.59 1.05", "H 0.19 -1.15 2.16", "H 1.55 -0.03 1.89", "Cl -1.23 1.52 0.75", "H -3.46 1.12 0.02", "O -8.30 -1.24 -2.75", "O -8.15 -1.21 -0.10", "O -1.71 0.60 -3.64", "O -8.34 3.36 -0.90", "H -3.80 -2.41 -0.21", "O -1.43 3.19 -2.56", "H -7.86 -0.29 -0.22", "Si -8.03 -2.14 -1.40", "Si -2.23 2.15 -3.54", "O 0.73 3.05 -4.69", "O -9.18 -3.26 -1.31", "O -4.29 1.37 -0.42", "O -7.04 1.09 -0.67", "O -1.44 -2.07 -4.08", "Si -7.19 2.45 -1.56", "O -4.13 -3.25 -0.52", "H -8.43 4.30 -1.12", "O -3.25 3.81 -0.86"]}, "run_times": ["the ground state of a slab in VASP, in PBEsol and then r²SCAN and then HSE06, with its answer to a field (112 atoms): 948 s on 16 vCPUs (AMD EPYC).", "a core hole of a slab in VASP, in PBEsol and then r²SCAN and then HSE06, 3 runs (112 atoms): 440 to 746 s each on 16 vCPUs (AMD EPYC, Intel Xeon)."]}